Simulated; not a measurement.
{"series": "Knocking the modifier's own atom off bare Al(110), along the normal (12 in the cell, or 13.3 per nm²)", "what_changes": "the modifier, and with it the site", "about": "These values are gathered from the members' own records, and the series may have further members that aren't given here. A pair of members is compared in the methods that have both. The methods disagree on it if two put it in opposite orders, each by more than any stated margin, and it's otherwise too close to tell if one is within that margin. Signs are counted likewise. A percentage is null where the mean size is within the margin. Agreement between methods doesn't show that they're right.", "quantities": [{"quantity": "the least kick that takes it off, in eV", "methods_and_checks": ["Molecular dynamics in r²SCAN in VASP, on few k-points, with each threshold found to within 3%. Where surfaces are compared, each has one site, chosen for its few bonds to the host, and beside a foreign atom if any is. It needn't be the easiest site. A group's atoms all get the same velocity, and the threshold for a recoil of just one of them could be quite different. A sample was searched again in other functionals. Three thresholds in r²SCAN were checked against electron-beam damage. A threshold's largest part is the energy to free an atom, which was checked by 24 elements' cohesive energies, without zero-point or spin–orbit terms. In r²SCAN those are a mean of 0.36 eV (6%) off, and the differences between elements 0.51 eV (25%), of which 94% have the right sign. The three thresholds meet the marks that were set beforehand, but those differences miss theirs, of 20%, so a comparison between elemental solids is rough."], "members": [{"member": "added Br: Br from atom 64, with 1 bond to Al", "note": "A kick of 4.735 eV lifted a chain or cluster that spans the cell. Every cell is kicked alike, so a lone recoil wouldn't do that, and this cell is too small to give its threshold."}, {"member": "added Cl: Cl from atom 59, with 1 bond to Al", "note": "Cl₃Al leaves.", "r²SCAN": 3.33}, {"member": "added F: F from atom 75, with 1 bond to Al", "note": "After a weaker kick it comes back while moving fast sideways, and might then bounce off.", "r²SCAN": 8.98}, {"member": "added O: O from atom 72, with 2 bonds to Al", "r²SCAN": 10.4}]}, {"quantity": "the frozen removal energy, in eV", "methods_and_checks": ["In VASP, on few k-points. The energy to take the kicked atoms far away with every atom frozen, theirs and the slab's, as single points on the r²SCAN structure. The slab and the free atoms are each neutral, and each the lowest that a few starting spins led to. The other methods start from r²SCAN's electronic states, and only rVV10 has long-range dispersion. Nothing relaxes, so it's more than a desorption energy. It can't be measured."], "members": [{"member": "added Br: Br from atom 64, with 1 bond to Al", "r²SCAN": 4.26, "r²SCAN+rVV10": 4.42, "PBEsol": 4.34, "RPBE": 3.8}, {"member": "added Cl: Cl from atom 59, with 1 bond to Al", "r²SCAN": 4.98, "r²SCAN+rVV10": 5.07, "PBEsol": 5.08, "RPBE": 4.63}, {"member": "added F: F from atom 75, with 1 bond to Al", "r²SCAN": 7.03, "r²SCAN+rVV10": 7.05, "PBEsol": 7.26, "RPBE": 6.75}, {"member": "added O: O from atom 72, with 2 bonds to Al", "r²SCAN": 9.0, "r²SCAN+rVV10": 9.03, "PBEsol": 9.17, "RPBE": 8.41}], "agreement": {"margin": 0.1, "all methods": {"on_each_member's_sign": {"agree": 4, "disagree": 0}, "on_each_pair's_order": {"agree": 6, "disagree": 0}}, "r²SCAN+rVV10 against r²SCAN": {"on_each_member's_sign": {"agree": 4, "disagree": 0}, "on_each_pair's_order": {"agree": 6, "disagree": 0}, "mean_difference": 0.075, "mean_absolute_difference_as_percent_of_the_mean_size": 1.2, "mean_absolute_difference_in_changes_between_members_as_percent_of_their_mean_size": 3.0}, "PBEsol against r²SCAN": {"on_each_member's_sign": {"agree": 4, "disagree": 0}, "on_each_pair's_order": {"agree": 6, "disagree": 0}, "mean_difference": 0.145, "mean_absolute_difference_as_percent_of_the_mean_size": 2.3, "mean_absolute_difference_in_changes_between_members_as_percent_of_their_mean_size": 3.2}, "RPBE against r²SCAN": {"on_each_member's_sign": {"agree": 4, "disagree": 0}, "on_each_pair's_order": {"agree": 6, "disagree": 0}, "mean_difference": -0.42, "mean_absolute_difference_as_percent_of_the_mean_size": 6.6, "mean_absolute_difference_in_changes_between_members_as_percent_of_their_mean_size": 6.4}}}]}